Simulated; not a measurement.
{"formula": "CoSi4", "space_group": "I4/mmm", "property": "optical response and colour of a metal", "method": {"name": "r²SCAN", "program": "dft", "known_error": "In our tests on 21 metals, its reflectance near 633 nm missed the measured one by 4 percentage points in the median, but by 19 to 28 in copper, TiN and AuAl₂, and in an earlier test by 38 in VN."}, "notes": ["The spectrum is that of independent particles, without local fields or spin–orbit coupling. The free electrons' damping isn't calculated, but taken as 0.1 eV. The transitions between bands are smeared by 0.1 eV, and their lifetimes, which would smooth peaks and dips, are left out.", "A reflectance is a flat surface's at normal incidence, and the colour is that of its mirror reflection in daylight. They and ε are means over polarisations. The film is free-standing and has that mean ε, and the sunlight is AM1.5G. The sphere is far smaller than the wavelength, and a value for a range is a mean over photon energy.", "The lowest plasmon is taken as the first energy at which ε₁ rises through zero with an ε₂ under 2, or under 5 if that zero is sharp. The strongest peak of energy loss can lie far higher. Over 8 eV ε₁ often grazes zero, so the plasmon can be many eV wide, and another zero could have counted. Its energy hasn't been tested against measurement.", "The remaining notes are on the crystal's structure and ground state.", "r²SCAN puts the magnetic metals Cr, Fe and Co too low in energy beside many of their compounds, so one that has been made can seem unstable, most of all where that element is among its competing phases."], "structure": {"cell": {"a": 3.72, "c": 10.063}, "sites": [["Co", "2a", 0, 0, 0], ["Si", "8g", 0, 0.5, 0.1331]], "relaxed_in": "r²SCAN", "starting_structure": "a calculated one from the Open Quantum Materials Database"}, "values": {"unscreened_plasma_energy_of_free_electrons_eV": 5.36, "least_unscreened_plasma_energy_over_polarisations_eV": 3.56, "polarisation_of_plasmon_and_onset": "across c", "lowest_plasmon_eV": 19.99, "interband_onset_eV": null, "reflectance_percent": {"450 nm": 48, "550 nm": 52, "633 nm": 57, "650 nm": 58}, "permittivity_at_633_nm": {"ε1": 1.5, "ε2": 17}, "interband_ε2": {"0.5 eV": 38, "0.75 eV": 30, "1 eV": 26, "1.25 eV": 27, "1.5 eV": 25, "2 eV": 16, "3 eV": 19, "5 eV": 15}, "colour_CIELAB": {"L*": 78, "a*": 1, "b*": 4, "C*": 4}, "sunlight_absorbed_by_an_opaque_piece_percent": 42, "daylight_through_a_10_nm_film_percent": 24, "width_of_hyperbolic_range_eV": 0.0, "absorption_of_a_small_sphere_in_water_um2_per_um3": {"400 to 700 nm": 12, "700 to 1350 nm": 4.1}, "mean_interband_ε2_from_800_to_2500_nm": 28}, "ground_state": {"method": "r²SCAN", "program": "dft", "energy_above_hull_meV_per_atom": 130, "magnetic_order": "none"}, "notes_on_the_results": {"notes": ["The free electrons' plasma energy is 5.36 eV (6.1 across c and 3.6 along c). The plasmon is given for light polarised across c, where the crystal conducts best. That polarisation's ε₁ first rises through zero at 2.52 eV, but with an ε₂ of 15 that is too damped to count as a plasmon. The lowest zero that is sharp, or has little loss, is the plasmon at 19.99 eV.", "Up to 8 eV, the mean ε₂ of the transitions between bands has a local peak of 21 at 3.1 eV. For light polarised across c, the ε₂ of the transitions between bands is already over 1 at 0.3 eV, the lowest energy that is looked at, so no onset is given. A clear window, in which it stays under 1 just above the plasmon, is looked for only where the plasmon lies under 5 eV.", "At 633 nm, by axis, ε is −8.2 + 19i across c and 21 + 13i along c. Depending on the polarisation, it reflects 63% across c and 46% along c, a contrast of 17 points.", "The absorption of a small sphere of it in water has no strong, clear peak between 0.5 and 5 eV, but rises to 36 μm² per μm³ by 5 eV. The sphere's plasmon needs ε₁ near −3.5 and a small ε₂.", "From 0.73 eV to 2.52 eV, ε₁ is negative for one polarisation and positive for another, and that is the widest of several such stretches. But to count as hyperbolic it has to be larger in size than ε₂ in both, and no such range is 0.05 eV wide. Within that stretch it comes nearest at 0.89 eV, where ε is −25 + 40i across c and 8.5 + 14i along c."]}, "run_times": {"this_property": ["r²SCAN single point with independent-particle optics (5 atoms, 864 k-points, 45 bands, k·p interpolation between the k-points): 30 s on 4 vCPUs (AMD EPYC)."]}}